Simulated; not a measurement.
{"formula": "Mg2MnN2", "space_group": "C2/m", "property": "dielectric response", "method": {"name": "r²SCAN finite displacements for the vibrations and the Born charges, by forces and Berry phases, and HSE06 perturbation theory for the electronic permittivity, at 0 K, in its magnetic order", "program": "dft", "known_error": "In our tests of this method on magnetic insulators in which HSE06 gave a value, most of them with a U, the electronic permittivity was typically 5% from the measured one (12 crystals, whose mean errors reached 10%), and the static one typically 7% (15, many measured at room temperature, whose mean errors reached 21%)."}, "notes": ["Perturbation theory here doesn't take r²SCAN with spin, so the electronic permittivity is HSE06's, on the same structure.", "The indices and the reflectance, at normal incidence, hold well below the gap and above the vibrations, and the polarisability is by Clausius and Mossotti's relation. A single permittivity is a mean over directions, and the single index and the reflectance follow from the mean electronic permittivity. The principal indices are listed lowest first, and the birefringence is their spread.", "Tensors have x along a and y in the plane of a and b, and a Born tensor is that of the atom at its site's listed position, with a row for each direction of the field. An element's sites are numbered in the structure's order.", "The listed frequencies are harmonic, at Γ and transverse, with each degenerate set given once. Stability away from Γ wasn't calculated.", "The remaining notes are on the crystal's structure and ground state.", "r²SCAN can choose the wrong magnetic order, or give one to a crystal that really has none."], "caution": "Some of these results are doubtful; see the notes after them.", "structure": {"cell": {"a": 9.769, "b": 4.241, "c": 6.203, "beta": 112.93}, "sites": [["Mg", "4i", 0.0114, 0, 0.2287], ["Mg", "4i", 0.3319, 0, 0.9286], ["Mn", "4i", 0.3487, 0, 0.4002], ["N", "4i", 0.1791, 0, 0.1064], ["N", "4i", 0.4972, 0, 0.7206]], "relaxed_in": "r²SCAN", "starting_structure": "a calculated one from the Materials Project"}, "values": {"static_permittivity": 20.7, "electronic_permittivity": 11.8, "ionic_permittivity": 8.9, "refractive_index": 3.43, "principal_refractive_indices": [2.832, 3.366, 4.004], "birefringence": 1.172, "reflectance_below_the_gap": 0.301, "electronic_polarisability_Å3_per_formula_unit": 11.1, "static_permittivity_tensor": [[26.2, 0, -5.1], [0, 14.5, 0], [-5.1, 0, 21.4]], "electronic_permittivity_tensor": [[15.1, 0, -2.55], [0, 11.3, 0], [-2.55, 0, 8.94]], "born_charges_e": [{"site": "Mg1", "mean": 2.11, "tensor": [[2.3, 0, 0.26], [0, 2.0, 0], [0.27, 0, 2.01]]}, {"site": "Mg2", "mean": 2.22, "tensor": [[1.91, 0, -1.17], [0, 1.97, 0], [-0.42, 0, 2.78]]}, {"site": "Mn", "mean": 1.57, "tensor": [[2.32, 0, 0.96], [0, -0.03, 0], [0.8, 0, 2.41]]}, {"site": "N1", "mean": -3.09, "tensor": [[-2.43, 0, 0.56], [0, -2.41, 0], [-1.05, 0, -4.44]]}, {"site": "N2", "mean": -2.8, "tensor": [[-4.11, 0, -0.61], [0, -1.53, 0], [0.39, 0, -2.77]]}], "infrared_active_frequencies_cm-1": [192, 228, 250, 320, 338, 349, 486, 507, 518, 527, 560, 629], "permittivity_that_each_adds": [1.82, 0.04, 0.4, 1.23, 0.18, 0.02, 0.79, 1.93, 2.14, 0.22, 0.12, 0.01], "other_optical_frequencies_cm-1": [150, 156, 232, 255, 261, 317, 330, 339, 342, 480, 504, 547, 551, 595, 668], "highest_polar_longitudinal_frequency_cm-1": 720}, "ground_state": {"method": "r²SCAN", "program": "dft", "energy_above_hull_meV_per_atom": 64, "magnetic_order": "antiferromagnetic"}, "notes_on_the_results": {"notes": ["Of the 8.90 that the ions add to the mean permittivity, 2.14 comes from the vibration at 518 cm⁻¹ (kinetic energy 76% N and 19% Mn), 1.93 from that at 507 cm⁻¹ (76% N, 13% Mg and 12% Mn) and 1.82 from that at 192 cm⁻¹ (61% Mg and 30% Mn). The polar vibrations' mean frequency, weighted by what each adds and taken over inverse squares, is 314 cm⁻¹.", "The lowest optical vibration's kinetic energy is 81% Mn and 11% Mg, and the highest one's 99% N.", "Where the gap without exact exchange is narrow or closed, as it is here, HSE06's electronic permittivity can be far off.", "Whether it has a gap depends on its magnetic state, since it is a metal in at least one other that was tried.", "The structure's symmetry forbids piezoelectricity.", "For comparison, the crystal was relaxed again and calculated wholly in PBEsol, with a U of 3.9 eV on Mn. Its volume there is 12.7% larger. Its gap on the k-mesh is then 0.41 eV. That gives a mean electronic permittivity of 9.04 and a static one of 14.8, with the lowest vibration at 110 cm⁻¹. That relaxation, and any run in PBEsol with phonons or Berry phases, count in this record's times, but not in its values.", "The remaining notes are on the crystal's structure and ground state.", "Without a U, the gap in r²SCAN of a compound with moments on an open d shell can be several times too narrow."]}, "run_times": {"this_property": ["r²SCAN finite-difference Γ-point phonons with their ground state (10 atoms, 360 k-points, spin-polarised): 3.2 min on 16 vCPUs (AMD EPYC).", "r²SCAN single point with Berry-phase polarisation, 21 runs (10 atoms, 486 k-points, spin-polarised): 9 to 47 s each on 16 vCPUs, summing to 8.0 min.", "HSE06 single point (10 atoms, 72 k-points, spin-polarised): 40 s on 16 vCPUs (Intel Xeon).", "HSE06 DFPT permittivity and Born charges with their ground state (10 atoms, 72 k-points, further k-points of its own for the field's response, spin-polarised): 6.7 min on 32 vCPUs (Intel Xeon).", "PBEsol+U single point, 6 runs (10 atoms, spin-polarised): from 7 s (45 k-points, light settings) to 40 s (360 k-points) on 4 vCPUs (Intel Xeon), summing to 1.9 min.", "PBEsol+U search for the lowest filling of the orbitals, 2 runs (10 atoms, spin-polarised, light settings): 7 s (30 k-points) and 8 s (24 k-points) on 4 vCPUs (Intel Xeon).", "PBEsol+U relaxation, 2 runs (10 atoms, spin-polarised): 9 s (144 k-points, 2 steps) and 13 s (180 k-points, 10 steps) on 16 vCPUs (AMD EPYC).", "PBEsol+U single point with band energies (10 atoms, 288 k-points, bands at 240 k-points, spin-polarised): 19 s on 16 vCPUs (AMD EPYC).", "PBEsol+U single point with band energies (10 atoms, 288 k-points, bands at 24 k-points, spin-polarised): 48 s on 4 vCPUs (Intel Xeon).", "PBEsol+U DFPT Γ-point phonons, permittivity and Born charges with their ground state (10 atoms, 288 k-points, further k-points of its own for the field's response, spin-polarised): 4.1 min on 16 vCPUs (Intel Xeon).", "Together these used 8.2 vCPU-hours."]}}